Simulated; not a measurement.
{"formula": "Li2Tl2IrO6", "space_group": "C2/m", "property": "Bader charges", "method": {"name": "r²SCAN, with Bader's analysis of the density", "program": "our DFT code", "known_error": "In our tests on over 100 crystals, our DFT code's and VASP's mean charges of an element differed by 0.01 e in the median, and by about 0.3 e at most, in perchlorates, where our DFT code's match a calculation with all the electrons."}, "notes": ["A Bader charge is not an oxidation state: in a salt it's usually smaller, and in an alloy it also counts how the atoms share the space.", "Our own script averages the atoms' charges, and gives any maximum of the density on a bond between two like atoms of a non-metal or metalloid to those atoms.", "Electrons between the atoms, as in an electride, count as an atom's unless the density has a maximum there.", "The values leave out spin–orbit coupling.", "The remaining notes are on the crystal's structure and ground state.", "Without a U, r²SCAN can turn an insulating oxide or halide with moments into a metal.", "The magnetic orders were compared without spin–orbit coupling, which is strong on Ir, and can change which is lowest.", "r²SCAN can give a metal moments that are too large, or that the real one lacks, and can choose the wrong order."], "caution": "The crystal's structure or ground state is in some doubt; see the notes after the results.", "structure": {"cell": {"a": 5.807, "b": 10.039, "c": 5.071, "beta": 104.67}, "sites": [["Li", "4g", 0, 0.1241, 0], ["Tl", "4h", 0, 0.3363, 0.5], ["Ir", "2c", 0, 0, 0.5], ["O", "4i", 0.2271, 0, 0.2725], ["O", "8j", 0.1856, 0.1445, 0.7187]], "relaxed_in": "r²SCAN", "starting_structure": "a calculated one from the Alexandria database"}, "values": {"mean_charges_e": {"Li": 0.91, "Tl": 1.38, "Ir": 1.9, "O": -1.08}, "mean_basin_volumes_Å3": {"Li": 3.4, "Tl": 18.4, "Ir": 11.4, "O": 14.6}}, "ground_state": {"method": "r²SCAN", "program": "our DFT code", "energy_above_hull_meV_per_atom": 66, "magnetic_order": "ferromagnetic", "kind_of_order_is_decided_in_this_method": false}, "notes_on_the_results": {"notes": ["The remaining notes are on the crystal's structure and ground state.", "The magnetic order is undecided, since the lowest states are too close to rank with confidence.", "The ground state's Fermi level lies about 0.3 eV below a gap of about 0.3 eV, with 1 hole between them for every 11 atoms."]}, "run_times": {"this_property": ["Our DFT code, r²SCAN single point with Bader charges (11 atoms, 600 k-points, spin-polarised): 32 s on 16 vCPUs (AMD EPYC)."]}}